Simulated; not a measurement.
{"formula": "C17H14O6S", "space_group": "P-1", "property": "electric field gradients and quadrupole couplings", "method": {"name": "r²SCAN+rVV10", "program": "dft", "known_error": "In our tests on 74 crystals, 83 quadrupole couplings of various elements lay typically 10% from the measured ones, and within 25% four times in five, though small ones can be far off."}, "notes": ["The gradients are for atoms at rest. Vzz is the tensor's principal value of largest size. A coupling is the size of eQVzz/h, for the isotope's tabulated quadrupole moment Q (Stone, IAEA, INDC(NDS)-0833, 2021). A site's number counts its element's sites in the structure's order.", "Our tests had no ²H. Where water or a CH₃, NH₃ or NH₄ group turns, a measured coupling is an average, and can be far smaller.", "The remaining notes are on the crystal's structure and ground state.", "In a crystal of molecules, the gap in r²SCAN+rVV10 was typically 35 to 45% narrower than by G₀W₀ in our tests."], "caution": "Some of these results are doubtful; see the notes after them.", "structure": {"cell": {"a": 7.722, "b": 9.011, "c": 10.79, "alpha": 98.33, "beta": 93.27, "gamma": 92.82}, "sites": [["C", "2i", 0.0159, 0.2449, 0.0965], ["C", "2i", 0.0744, 0.5103, 0.8219], ["C", "2i", 0.0872, 0.5542, 0.155], ["C", "2i", 0.1117, 0.6652, 0.8542], ["C", "2i", 0.1399, 0.0599, 0.6809], ["C", "2i", 0.1775, 0.3098, 0.0772], ["C", "2i", 0.2002, 0.9625, 0.5701], ["C", "2i", 0.2129, 0.4653, 0.1046], ["C", "2i", 0.1946, 0.8106, 0.5637], ["C", "2i", 0.2739, 0.1829, 0.4601], ["C", "2i", 0.2672, 0.0283, 0.467], ["C", "2i", 0.2618, 0.713, 0.4628], ["C", "2i", 0.3349, 0.2382, 0.3568], ["C", "2i", 0.3245, 0.9315, 0.3655], ["C", "2i", 0.3554, 0.4728, 0.7495], ["C", "2i", 0.3896, 0.137, 0.2587], ["C", "2i", 0.3848, 0.9838, 0.26], ["H", "2i", 0.0116, 0.875, 0.9282], ["H", "2i", 0.0508, 0.141, 0.6527], ["H", "2i", 0.077, 0.993, 0.7437], ["H", "2i", 0.1105, 0.6749, 0.176], ["H", "2i", 0.1412, 0.7558, 0.637], ["H", "2i", 0.2385, 0.7162, 0.8432], ["H", "2i", 0.2294, 0.2607, 0.5363], ["H", "2i", 0.25, 0.1259, 0.7335], ["H", "2i", 0.3395, 0.3576, 0.3525], ["H", "2i", 0.3363, 0.5163, 0.085], ["H", "2i", 0.3471, 0.5448, 0.6765], ["H", "2i", 0.4163, 0.5349, 0.8365], ["H", "2i", 0.4301, 0.3767, 0.7187], ["H", "2i", 0.4276, 0.9068, 0.1827], ["O", "2i", 0.1863, 0.4134, 0.7708], ["O", "2i", 0.2747, 0.0457, 0.985], ["O", "2i", 0.2703, 0.5781, 0.4546], ["O", "2i", 0.3244, 0.7804, 0.365], ["O", "2i", 0.4618, 0.1948, 0.1589], ["O", "2i", 0.4605, 0.2706, 0.9569], ["S", "2i", 0.3432, 0.1959, 0.0293]], "relaxed_in": "r²SCAN+rVV10", "starting_structure": "a measured one from the Crystallography Open Database"}, "values": {"sites": {"C1": {"Vzz_1e21_V_per_m2": 3.3, "asymmetry": 0.2}, "C2": {"Vzz_1e21_V_per_m2": -3.69, "asymmetry": 0.18}, "C3": {"Vzz_1e21_V_per_m2": 2.23, "asymmetry": 0.25}, "C4": {"Vzz_1e21_V_per_m2": 2.0, "asymmetry": 0.29}, "C5": {"Vzz_1e21_V_per_m2": 0.89, "asymmetry": 0.5}, "C6": {"Vzz_1e21_V_per_m2": -1.82, "asymmetry": 0.95}, "C7": {"Vzz_1e21_V_per_m2": 4.19, "asymmetry": 0.28}, "C8": {"Vzz_1e21_V_per_m2": 3.16, "asymmetry": 0.26}, "C9": {"Vzz_1e21_V_per_m2": 1.67, "asymmetry": 0.8}, "C10": {"Vzz_1e21_V_per_m2": 3.08, "asymmetry": 0.19}, "C11": {"Vzz_1e21_V_per_m2": 1.79, "asymmetry": 0.3}, "C12": {"Vzz_1e21_V_per_m2": -3.86, "asymmetry": 0.28}, "C13": {"Vzz_1e21_V_per_m2": 2.73, "asymmetry": 0.3}, "C14": {"Vzz_1e21_V_per_m2": -3.67, "asymmetry": 0.31}, "C15": {"Vzz_1e21_V_per_m2": 4.84, "asymmetry": 0.06}, "C16": {"Vzz_1e21_V_per_m2": -3.86, "asymmetry": 0.62}, "C17": {"Vzz_1e21_V_per_m2": 2.14, "asymmetry": 0.25}, "H1": {"Vzz_1e21_V_per_m2": 2.84, "asymmetry": 0.05, "isotope": "2H", "quadrupole_coupling_size_MHz": 0.196, "highest_NQR_line_MHz": 0.149}, "H2": {"Vzz_1e21_V_per_m2": 2.82, "asymmetry": 0.04, "isotope": "2H", "quadrupole_coupling_size_MHz": 0.195, "highest_NQR_line_MHz": 0.148}, "H3": {"Vzz_1e21_V_per_m2": 2.83, "asymmetry": 0.05, "isotope": "2H", "quadrupole_coupling_size_MHz": 0.195, "highest_NQR_line_MHz": 0.149}, "H4": {"Vzz_1e21_V_per_m2": 2.92, "asymmetry": 0.07, "isotope": "2H", "quadrupole_coupling_size_MHz": 0.202, "highest_NQR_line_MHz": 0.155}, "H5": {"Vzz_1e21_V_per_m2": 2.86, "asymmetry": 0.08, "isotope": "2H", "quadrupole_coupling_size_MHz": 0.198, "highest_NQR_line_MHz": 0.152}, "H6": {"Vzz_1e21_V_per_m2": 2.84, "asymmetry": 0.08, "isotope": "2H", "quadrupole_coupling_size_MHz": 0.197, "highest_NQR_line_MHz": 0.151}, "H7": {"Vzz_1e21_V_per_m2": 2.85, "asymmetry": 0.06, "isotope": "2H", "quadrupole_coupling_size_MHz": 0.197, "highest_NQR_line_MHz": 0.15}, "H8": {"Vzz_1e21_V_per_m2": 2.76, "asymmetry": 0.03, "isotope": "2H", "quadrupole_coupling_size_MHz": 0.191, "highest_NQR_line_MHz": 0.145}, "H9": {"Vzz_1e21_V_per_m2": 2.76, "asymmetry": 0.06, "isotope": "2H", "quadrupole_coupling_size_MHz": 0.191, "highest_NQR_line_MHz": 0.146}, "H10": {"Vzz_1e21_V_per_m2": 2.82, "asymmetry": 0.05, "isotope": "2H", "quadrupole_coupling_size_MHz": 0.195, "highest_NQR_line_MHz": 0.149}, "H11": {"Vzz_1e21_V_per_m2": 2.66, "asymmetry": 0.09, "isotope": "2H", "quadrupole_coupling_size_MHz": 0.184, "highest_NQR_line_MHz": 0.142}, "H12": {"Vzz_1e21_V_per_m2": 2.74, "asymmetry": 0.09, "isotope": "2H", "quadrupole_coupling_size_MHz": 0.189, "highest_NQR_line_MHz": 0.146}, "H13": {"Vzz_1e21_V_per_m2": 2.76, "asymmetry": 0.1, "isotope": "2H", "quadrupole_coupling_size_MHz": 0.191, "highest_NQR_line_MHz": 0.148}, "H14": {"Vzz_1e21_V_per_m2": 2.77, "asymmetry": 0.07, "isotope": "2H", "quadrupole_coupling_size_MHz": 0.191, "highest_NQR_line_MHz": 0.147}, "O1": {"Vzz_1e21_V_per_m2": 16.8, "asymmetry": 0.6, "Vzz_axis": "at 30° to its shortest bond (to C)", "isotope": "17O", "quadrupole_coupling_size_MHz": 10.4, "highest_NQR_line_MHz": 2.94}, "O2": {"Vzz_1e21_V_per_m2": 11.2, "asymmetry": 0.16, "Vzz_axis": "towards a neighbouring S", "isotope": "17O", "quadrupole_coupling_size_MHz": 6.95, "highest_NQR_line_MHz": 2.07}, "O3": {"Vzz_1e21_V_per_m2": -14.2, "asymmetry": 0.1, "Vzz_axis": "at 88° to its shortest bond (to C)", "isotope": "17O", "quadrupole_coupling_size_MHz": 8.79, "highest_NQR_line_MHz": 2.63}, "O4": {"Vzz_1e21_V_per_m2": 15.0, "asymmetry": 0.14, "Vzz_axis": "at 26° to its shortest bond (to C)", "isotope": "17O", "quadrupole_coupling_size_MHz": 9.32, "highest_NQR_line_MHz": 2.78}, "O5": {"Vzz_1e21_V_per_m2": -16.9, "asymmetry": 0.99, "isotope": "17O", "quadrupole_coupling_size_MHz": 10.5, "highest_NQR_line_MHz": 2.77}, "O6": {"Vzz_1e21_V_per_m2": 11.8, "asymmetry": 0.08, "Vzz_axis": "towards a neighbouring S", "isotope": "17O", "quadrupole_coupling_size_MHz": 7.29, "highest_NQR_line_MHz": 2.19}, "S": {"Vzz_1e21_V_per_m2": 8.48, "asymmetry": 0.14, "isotope": "33S", "quadrupole_coupling_size_MHz": 14.2, "highest_NQR_line_MHz": 7.14}}}, "ground_state": {"method": "r²SCAN+rVV10", "program": "dft", "energy_above_hull_meV_per_atom": 247, "magnetic_order": "none"}, "notes_on_the_results": {"notes": ["By Löwdin's projections, O1's p orbital along the axis of Vzz holds 1.26 electrons, and the two across it 1.72 each on average; O4's p orbital along the axis of Vzz holds 1.27 electrons, and the two across it 1.70 each on average; O5's p orbital along the axis of Vzz holds 1.87 electrons, and the two across it 1.47 each on average. These counts move charge from anions to cations, so they compare only between sites with like neighbours, and to about 0.03 electron. In our tests such counts followed large changes of a gradient, but not always those of about 10%.", "Where the asymmetry is near 1, Vzz's sign and axis say little.", "The remaining notes are on the crystal's structure and ground state.", "Its volume ends 7% smaller than in the measured structure from which it began. The calculation leaves out thermal and zero-point expansion."]}, "run_times": {"this_property": ["r²SCAN+rVV10 single point with electric field gradients (76 atoms, 60 k-points): 27 s on 16 vCPUs (AMD EPYC).", "r²SCAN+rVV10 single point (76 atoms, 60 k-points): 76 s on 16 vCPUs (Intel Xeon).", "Together these used 27 vCPU-minutes."]}}